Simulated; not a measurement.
{"material": "amorphous Sc₀.₈B₀.₂O₁.₅ on 4H-SiC", "family": "amorphous insulators on GaN and silicon carbide", "design": {"channel": "4H-SiC", "host": "Sc", "guest": "B", "share": 0.2, "nitrogen": 0}, "what": "one periodic stack of amorphous Sc₀.₈B₀.₂O₁.₅ and 4H-SiC(0001), with two interfaces", "formula": "Sc32B8C120H24O72Si120", "method": "Quenched from the melt with the learned potential PET-MAD, and partly relaxed in r²SCAN with the channel's inner planes held. The barriers use this stack's line-up, HSE06 edges for the channel, and dielectric-dependent PBE0 edges for the vibrating glass. The channel is two mirrored halves, whose backs are capped with hydrogen and face each other across a gap.", "check_against_measurements": {"summary": "Barriers for holes were compared with 18 photoemission values from three groups, mostly of simple oxides on GaN. A change of insulator within one group's values was 0.63 eV off, against 1.03 eV for predicting no change, but among the metal oxides alone it was hardly better than predicting no change. Barriers for electrons failed the same check (1.6 eV off, no better than no change), and oxynitrides, the interface's own dipole and the other properties are unchecked.", "properties": {"barrier for holes": {"bar": "missed, with an error in a change of 0.63 eV, where 0.5 was allowed and predicting no change gives 1.03", "least_change_taken_as_resolved": "0.65 eV"}}, "failed": {"barrier for electrons": "an error in a change of 1.63 eV, against a bar of 0.50 and 1.60 for predicting no change"}}, "known_limit": "Against 12 measured cases on GaN and SiC, ten of this method's conduction edges were within about 0.8 eV, as often high as low. MgO's was about 3 eV too low, and that of an oxide of Al and Ti 1.5 eV too high. So a change in the barrier for electrons between insulators was no better than predicting none.", "caveats": ["By our own rule, a cell is partly crystallised if its cations' strongest Bragg peak is over half a perfect crystal's. Glassy ones have 0.15 to 0.4 of it, and some lie between.", "The hybrid's gaps of these glasses can miss those of real films by about 2 eV either way. Silica's is 9.9 eV against a measured 8.9 (Afanas'ev and Stesmans, 2000), and MgO's barriers on GaN are 2.3 eV for holes and 0.1 for electrons, against a measured 1.2 and 2.8 (Supardan and colleagues, 2019)."], "quench_ps": 13.8, "partly_crystallised": false, "strongest_bragg_peak_of_the_cations": 0.217, "barriers_ev": {"electrons": 1.069, "holes": 2.224}, "r2scan_gap_at_one_k_point_ev": 3.01, "largest_force_left_ev_angstrom": 0.082, "structure_from_learned_potential": {"lattice_angstrom": [[9.228, 5.328, 0.0], [-9.228, 5.328, 0.0], [0.0, 0.0, 44.19]], "sites_fractional": [["Si", 0.9969, 0.5046, 0.6206], ["Si", 0.1634, 0.8351, 0.622], ["Si", 0.9994, 0.0038, 0.6195], ["Si", 0.1617, 0.334, 0.6198], ["Si", 0.3298, 0.6646, 0.6208], ["Si", 0.3308, 0.1677, 0.62], ["Si", 0.4953, 0.5, 0.6199], ["Si", 0.6664, 0.8381, 0.6193], ["Si", 0.4942, 0.9967, 0.6188], ["Si", 0.6635, 0.3312, 0.6191], ["Si", 0.8274, 0.6692, 0.6212], ["Si", 0.8245, 0.1702, 0.6204], ["C", 0.1654, 0.6694, 0.6067], ["C", 0.3287, 0.9997, 0.6061], ["C", 0.1656, 0.1692, 0.6056], ["C", 0.3289, 0.4996, 0.6058], ["C", 0.4965, 0.8311, 0.6057], ["C", 0.498, 0.3338, 0.6061], ["C", 0.6634, 0.6689, 0.606], ["C", 0.8326, 0.0056, 0.6062], ["C", 0.6599, 0.1645, 0.6046], ["C", 0.8296, 0.5025, 0.6066], ["C", 0.9968, 0.8338, 0.6067], ["C", 0.9948, 0.3354, 0.6066], ["Si", 0.1666, 0.6674, 0.5636], ["Si", 0.3322, 0.9997, 0.5633], ["Si", 0.1667, 0.1672, 0.563], ["Si", 0.3325, 0.5001, 0.5632], ["Si", 0.4991, 0.8325, 0.5631], ["Si", 0.4996, 0.3332, 0.5632], ["Si", 0.6663, 0.667, 0.5633], ["Si", 0.8333, 0.0013, 0.5632], ["Si", 0.6655, 0.1661, 0.5626], ["Si", 0.8328, 0.5008, 0.5635], ["Si", 0.9996, 0.8331, 0.5636], ["Si", 0.9989, 0.3337, 0.5635], ["C", 0.1667, 0.5, 0.5491], ["C", 0.3333, 0.8333, 0.5491], ["C", 0.1667, 1.0, 0.5491], ["C", 0.3333, 0.3333, 0.5491], ["C", 0.5, 0.6667, 0.5491], ["C", 0.5, 0.1667, 0.5491], ["C", 0.6667, 0.5, 0.5491], ["C", 0.8333, 0.8333, 0.5491], ["C", 0.6667, 1.0, 0.5491], ["C", 0.8333, 0.3333, 0.5491], ["C", 0.0, 0.6667, 0.5491], ["C", 0.0, 0.1667, 0.5491], ["Si", 0.1667, 0.5, 0.5062], ["Si", 0.3333, 0.8333, 0.5062], ["Si", 0.1667, 1.0, 0.5062], ["Si", 0.3333, 0.3333, 0.5062], ["Si", 0.5, 0.6667, 0.5062], ["Si", 0.5, 0.1667, 0.5062], ["Si", 0.6667, 0.5, 0.5062], ["Si", 0.8333, 0.8333, 0.5062], ["Si", 0.6667, 1.0, 0.5062], ["Si", 0.8333, 0.3333, 0.5062], ["Si", 0.0, 0.6667, 0.5062], ["Si", 0.0, 0.1667, 0.5062], ["C", 0.1667, 0.6667, 0.4919], ["C", 0.3333, 0.0, 0.4919], ["C", 0.1667, 0.1667, 0.4919], ["C", 0.3333, 0.5, 0.4919], ["C", 0.5, 0.8333, 0.4919], ["C", 0.5, 0.3333, 0.4919], ["C", 0.6667, 0.6667, 0.4919], ["C", 0.8333, 0.0, 0.4919], ["C", 0.6667, 0.1667, 0.4919], ["C", 0.8333, 0.5, 0.4919], ["C", 0.0, 0.8333, 0.4919], ["C", 0.0, 0.3333, 0.4919], ["Si", 0.1667, 0.6667, 0.4492], ["Si", 0.3333, 0.0, 0.4492], ["Si", 0.1667, 0.1667, 0.4492], ["Si", 0.3333, 0.5, 0.4492], ["Si", 0.5, 0.8333, 0.4492], ["Si", 0.5, 0.3333, 0.4492], ["Si", 0.6667, 0.6667, 0.4492], ["Si", 0.8333, 0.0, 0.4492], ["Si", 0.6667, 0.1667, 0.4492], ["Si", 0.8333, 0.5, 0.4492], ["Si", 0.0, 0.8333, 0.4492], ["Si", 0.0, 0.3333, 0.4492], ["C", 1.0, 0.5, 0.4351], ["C", 0.1667, 0.8333, 0.4351], ["C", 0.0, 0.0, 0.4351], ["C", 0.1667, 0.3333, 0.4351], ["C", 0.3333, 0.6667, 0.4351], ["C", 0.3333, 0.1667, 0.4351], ["C", 0.5, 0.5, 0.4351], ["C", 0.6667, 0.8333, 0.4351], ["C", 0.5, 1.0, 0.4351], ["C", 0.6667, 0.3333, 0.4351], ["C", 0.8333, 0.6667, 0.4351], ["C", 0.8333, 0.1667, 0.4351], ["Si", 1.0, 0.5, 0.3922], ["Si", 0.1667, 0.8333, 0.3922], ["Si", 0.0, 0.0, 0.3922], ["Si", 0.1667, 0.3333, 0.3922], ["Si", 0.3333, 0.6667, 0.3922], ["Si", 0.3333, 0.1667, 0.3922], ["Si", 0.5, 0.5, 0.3922], ["Si", 0.6667, 0.8333, 0.3922], ["Si", 0.5, 1.0, 0.3922], ["Si", 0.6667, 0.3333, 0.3922], ["Si", 0.8333, 0.6667, 0.3922], ["Si", 0.8333, 0.1667, 0.3922], ["C", 0.1667, 0.6667, 0.378], ["C", 0.3333, 0.0, 0.378], ["C", 0.1667, 0.1667, 0.378], ["C", 0.3333, 0.5, 0.378], ["C", 0.5, 0.8333, 0.378], ["C", 0.5, 0.3333, 0.378], ["C", 0.6667, 0.6667, 0.378], ["C", 0.8333, 0.0, 0.378], ["C", 0.6667, 0.1667, 0.378], ["C", 0.8333, 0.5, 0.378], ["C", 0.0, 0.8333, 0.378], ["C", 0.0, 0.3333, 0.378], ["H", 0.1667, 0.6667, 0.3538], ["H", 0.3333, 0.0, 0.3538], ["H", 0.1667, 0.1667, 0.3538], ["H", 0.3333, 0.5, 0.3538], ["H", 0.5, 0.8333, 0.3538], ["H", 0.5, 0.3333, 0.3538], ["H", 0.6667, 0.6667, 0.3538], ["H", 0.8333, 0.0, 0.3538], ["H", 0.6667, 0.1667, 0.3538], ["H", 0.8333, 0.5, 0.3538], ["H", 0.0, 0.8333, 0.3538], ["H", 0.0, 0.3333, 0.3538], ["Si", 0.0043, 0.5017, 0.9982], ["Si", 0.1671, 0.831, 0.9972], ["Si", 0.0039, 0.0033, 0.0004], ["Si", 0.1689, 0.3347, 0.999], ["Si", 0.3394, 0.6682, 0.9996], ["Si", 0.3319, 0.1685, 0.9983], ["Si", 0.5015, 0.5026, 0.0], ["Si", 0.6729, 0.8329, 0.0014], ["Si", 0.504, 0.0013, 0.0021], ["Si", 0.6699, 0.3366, 0.9998], ["Si", 0.834, 0.6658, 0.0008], ["Si", 0.8311, 0.167, 0.0018], ["C", 0.1701, 0.6677, 0.0129], ["C", 0.3331, 0.9998, 0.0121], ["C", 0.1689, 0.1695, 0.0142], ["C", 0.3335, 0.5002, 0.0143], ["C", 0.5041, 0.8339, 0.0147], ["C", 0.5006, 0.3332, 0.0136], ["C", 0.6683, 0.666, 0.0153], ["C", 0.8362, 0.0024, 0.0148], ["C", 0.6671, 0.1695, 0.0154], ["C", 0.8376, 0.5004, 0.014], ["C", 0.0031, 0.8343, 0.0137], ["C", 0.0008, 0.3338, 0.0131], ["Si", 0.1669, 0.667, 0.0562], ["Si", 0.3325, 0.9998, 0.0562], ["Si", 0.1674, 0.1676, 0.0568], ["Si", 0.3331, 0.4998, 0.0568], ["Si", 0.5004, 0.8329, 0.0572], ["Si", 0.4998, 0.3331, 0.0565], ["Si", 0.6668, 0.6663, 0.0574], ["Si", 0.834, 0.0004, 0.0573], ["Si", 0.6667, 0.1676, 0.0576], ["Si", 0.8343, 0.5, 0.0568], ["Si", 0.0011, 0.8335, 0.0566], ["Si", 0.0004, 0.3338, 0.0566], ["C", 0.1667, 0.5, 0.0711], ["C", 0.3333, 0.8333, 0.0711], ["C", 0.1667, 1.0, 0.0711], ["C", 0.3333, 0.3333, 0.0711], ["C", 0.5, 0.6667, 0.0711], ["C", 0.5, 0.1667, 0.0711], ["C", 0.6667, 0.5, 0.0711], ["C", 0.8333, 0.8333, 0.0711], ["C", 0.6667, 1.0, 0.0711], ["C", 0.8333, 0.3333, 0.0711], ["C", 0.0, 0.6667, 0.0711], ["C", 0.0, 0.1667, 0.0711], ["Si", 0.1667, 0.5, 0.114], ["Si", 0.3333, 0.8333, 0.114], ["Si", 0.1667, 1.0, 0.114], ["Si", 0.3333, 0.3333, 0.114], ["Si", 0.5, 0.6667, 0.114], ["Si", 0.5, 0.1667, 0.114], ["Si", 0.6667, 0.5, 0.114], ["Si", 0.8333, 0.8333, 0.114], ["Si", 0.6667, 1.0, 0.114], ["Si", 0.8333, 0.3333, 0.114], ["Si", 0.0, 0.6667, 0.114], ["Si", 0.0, 0.1667, 0.114], ["C", 0.1667, 0.6667, 0.1282], ["C", 0.3333, 0.0, 0.1282], ["C", 0.1667, 0.1667, 0.1282], ["C", 0.3333, 0.5, 0.1282], ["C", 0.5, 0.8333, 0.1282], ["C", 0.5, 0.3333, 0.1282], ["C", 0.6667, 0.6667, 0.1282], ["C", 0.8333, 0.0, 0.1282], ["C", 0.6667, 0.1667, 0.1282], ["C", 0.8333, 0.5, 0.1282], ["C", 0.0, 0.8333, 0.1282], ["C", 0.0, 0.3333, 0.1282], ["Si", 0.1667, 0.6667, 0.1709], ["Si", 0.3333, 0.0, 0.1709], ["Si", 0.1667, 0.1667, 0.1709], ["Si", 0.3333, 0.5, 0.1709], ["Si", 0.5, 0.8333, 0.1709], ["Si", 0.5, 0.3333, 0.1709], ["Si", 0.6667, 0.6667, 0.1709], ["Si", 0.8333, 0.0, 0.1709], ["Si", 0.6667, 0.1667, 0.1709], ["Si", 0.8333, 0.5, 0.1709], ["Si", 0.0, 0.8333, 0.1709], ["Si", 0.0, 0.3333, 0.1709], ["C", 1.0, 0.5, 0.1851], ["C", 0.1667, 0.8333, 0.1851], ["C", 0.0, 0.0, 0.1851], ["C", 0.1667, 0.3333, 0.1851], ["C", 0.3333, 0.6667, 0.1851], ["C", 0.3333, 0.1667, 0.1851], ["C", 0.5, 0.5, 0.1851], ["C", 0.6667, 0.8333, 0.1851], ["C", 0.5, 1.0, 0.1851], ["C", 0.6667, 0.3333, 0.1851], ["C", 0.8333, 0.6667, 0.1851], ["C", 0.8333, 0.1667, 0.1851], ["Si", 1.0, 0.5, 0.2279], ["Si", 0.1667, 0.8333, 0.2279], ["Si", 0.0, 0.0, 0.2279], ["Si", 0.1667, 0.3333, 0.2279], ["Si", 0.3333, 0.6667, 0.2279], ["Si", 0.3333, 0.1667, 0.2279], ["Si", 0.5, 0.5, 0.2279], ["Si", 0.6667, 0.8333, 0.2279], ["Si", 0.5, 1.0, 0.2279], ["Si", 0.6667, 0.3333, 0.2279], ["Si", 0.8333, 0.6667, 0.2279], ["Si", 0.8333, 0.1667, 0.2279], ["C", 0.1667, 0.6667, 0.2422], ["C", 0.3333, 0.0, 0.2422], ["C", 0.1667, 0.1667, 0.2422], ["C", 0.3333, 0.5, 0.2422], ["C", 0.5, 0.8333, 0.2422], ["C", 0.5, 0.3333, 0.2422], ["C", 0.6667, 0.6667, 0.2422], ["C", 0.8333, 0.0, 0.2422], ["C", 0.6667, 0.1667, 0.2422], ["C", 0.8333, 0.5, 0.2422], ["C", 0.0, 0.8333, 0.2422], ["C", 0.0, 0.3333, 0.2422], ["H", 0.1667, 0.6667, 0.2664], ["H", 0.3333, 0.0, 0.2664], ["H", 0.1667, 0.1667, 0.2664], ["H", 0.3333, 0.5, 0.2664], ["H", 0.5, 0.8333, 0.2664], ["H", 0.5, 0.3333, 0.2664], ["H", 0.6667, 0.6667, 0.2664], ["H", 0.8333, 0.0, 0.2664], ["H", 0.6667, 0.1667, 0.2664], ["H", 0.8333, 0.5, 0.2664], ["H", 0.0, 0.8333, 0.2664], ["H", 0.0, 0.3333, 0.2664], ["O", 0.7951, 0.1779, 0.6571], ["O", 0.0581, 0.1426, 0.8365], ["O", 0.4635, 0.4156, 0.7264], ["O", 0.0011, 0.5194, 0.6576], ["O", 0.6753, 0.3433, 0.9626], ["O", 0.1671, 0.4116, 0.8217], ["Sc", 0.7809, 0.343, 0.7309], ["Sc", 0.1964, 0.5166, 0.9327], ["O", 0.4068, 0.8884, 0.7114], ["O", 0.0006, 0.7358, 0.918], ["O", 0.5205, 0.1134, 0.8409], ["O", 0.8336, 0.664, 0.9642], ["Sc", 0.5434, 0.5502, 0.8883], ["O", 0.8975, 0.7924, 0.8556], ["O", 0.1159, 0.8239, 0.7567], ["O", 0.1121, 0.6295, 0.7821], ["O", 0.3976, 0.6227, 0.9037], ["Sc", 0.8781, 0.8373, 0.9368], ["O", 0.1585, 0.6381, 0.8479], ["Sc", 0.7693, 0.6862, 0.7478], ["Sc", 0.3372, 0.7305, 0.8738], ["O", 0.8648, 0.5834, 0.8326], ["O", 0.4928, 0.4954, 0.6562], ["B", 0.6631, 0.0594, 0.9515], ["Sc", 0.2024, 0.2676, 0.8028], ["Sc", 0.0583, 0.9747, 0.7419], ["O", 0.6515, 0.6068, 0.8468], ["Sc", 0.5993, 0.7455, 0.8101], ["O", 0.6737, 0.8551, 0.6565], ["O", 0.6619, 0.4915, 0.911], ["B", 0.3314, 0.399, 0.735], ["O", 0.0083, 0.0095, 0.9637], ["O", 0.8524, 0.2834, 0.8283], ["O", 0.2175, 0.3625, 0.7151], ["O", 0.2985, 0.9244, 0.8598], ["O", 0.322, 0.1594, 0.6572], ["O", 0.8903, 0.6086, 0.77], ["O", 0.3315, 0.6602, 0.6586], ["O", 0.8679, 0.8622, 0.7707], ["Sc", 0.1622, 0.1747, 0.6842], ["Sc", 0.8368, 0.9315, 0.8759], ["B", 0.448, 0.9968, 0.8599], ["O", 0.5022, 0.5061, 0.9635], ["O", 0.9564, 0.3453, 0.709], ["Sc", 0.2506, 0.6095, 0.8103], ["O", 0.6121, 0.6029, 0.7808], ["B", 0.0351, 0.6908, 0.7703], ["O", 0.8636, 0.3751, 0.9063], ["O", 0.3652, 0.332, 0.9073], ["O", 0.2106, 0.7122, 0.9157], ["O", 0.9897, 0.0183, 0.9076], ["Sc", 0.0093, 0.2493, 0.741], ["Sc", 0.5026, 0.3507, 0.9399], ["O", 0.8211, 0.6759, 0.6587], ["Sc", 0.0196, 0.2972, 0.8541], ["Sc", 0.8765, 0.2109, 0.9152], ["O", 0.0138, 0.5045, 0.9609], ["Sc", 0.7012, 0.081, 0.8368], ["O", 0.3751, 0.2412, 0.8035], ["O", 0.9399, 0.8063, 0.7127], ["O", 0.9722, 0.0738, 0.7131], ["O", 0.0031, 0.012, 0.6565], ["O", 0.1689, 0.8251, 0.9598], ["Sc", 0.1294, 0.4783, 0.6865], ["O", 0.1554, 0.3322, 0.6568], ["B", 0.4739, 0.8897, 0.7845], ["O", 0.3243, 0.1778, 0.9612], ["Sc", 0.5112, 0.3932, 0.7733], ["O", 0.6679, 0.3151, 0.6562], ["Sc", 0.8408, 0.884, 0.687], ["O", 0.0953, 0.3286, 0.9041], ["O", 0.7804, 0.5194, 0.7121], ["O", 0.5206, 0.9339, 0.8717], ["Sc", 0.3392, 0.0468, 0.8133], ["O", 0.6541, 0.7221, 0.709], ["B", 0.7963, 0.6508, 0.8446], ["O", 0.0665, 0.1271, 0.7734], ["O", 0.4284, 0.6837, 0.8369], ["O", 0.7683, 0.9178, 0.8315], ["O", 0.8361, 0.1222, 0.8737], ["O", 0.6895, 0.8333, 0.9646], ["Sc", 0.4965, 0.8205, 0.6812], ["O", 0.6639, 0.3416, 0.7707], ["Sc", 0.0751, 0.7693, 0.8484], ["Sc", 0.271, 0.7755, 0.7445], ["O", 0.3073, 0.405, 0.7653], ["O", 0.233, 0.0708, 0.7131], ["O", 0.6605, 0.1901, 0.7005], ["O", 0.1356, 0.6425, 0.7118], ["O", 0.1628, 0.8394, 0.6597], ["Sc", 0.5407, 0.7885, 0.9323], ["O", 0.4111, 0.7439, 0.7755], ["O", 0.4845, 0.9815, 0.6559], ["O", 0.6665, 0.0163, 0.9233], ["O", 0.6011, 0.9478, 0.7989], ["O", 0.3919, 0.9537, 0.7796], ["Sc", 0.6169, 0.532, 0.6905], ["O", 0.1225, 0.916, 0.8156], ["O", 0.1666, 0.3388, 0.9616], ["O", 0.8003, 0.155, 0.9641], ["O", 0.8965, 0.3136, 0.7654], ["B", 0.1277, 0.7585, 0.9312], ["Sc", 0.9789, 0.6638, 0.689], ["Sc", 0.8444, 0.4187, 0.7972], ["O", 0.6962, 0.773, 0.9056], ["Sc", 0.3355, 0.0032, 0.6849], ["O", 0.5306, 0.0039, 0.965], ["Sc", 0.1706, 0.1972, 0.9276], ["Sc", 0.9583, 0.9624, 0.8098], ["O", 0.3554, 0.6699, 0.9627], ["Sc", 0.8399, 0.5072, 0.932], ["B", 0.7082, 0.2242, 0.6718]]}, "structure_after_r2scan": {"lattice_angstrom": [[9.228, 5.328, 0.0], [-9.228, 5.328, 0.0], [0.0, 0.0, 44.19]], "sites_fractional": [["Si", 0.9975, 0.5018, 0.6205], ["Si", 0.1634, 0.8328, 0.6219], ["Si", 0.9984, 0.0008, 0.6196], ["Si", 0.1617, 0.3313, 0.6197], ["Si", 0.3294, 0.6625, 0.6205], ["Si", 0.3304, 0.1658, 0.6201], ["Si", 0.4959, 0.4983, 0.6203], ["Si", 0.6664, 0.8356, 0.6199], ["Si", 0.4945, 0.9964, 0.6186], ["Si", 0.6634, 0.3299, 0.6191], ["Si", 0.8281, 0.6666, 0.6212], ["Si", 0.8248, 0.1689, 0.6203], ["C", 0.1651, 0.6675, 0.6066], ["C", 0.3286, 0.9983, 0.6061], ["C", 0.1647, 0.1665, 0.6057], ["C", 0.3293, 0.4977, 0.6059], ["C", 0.497, 0.8303, 0.606], ["C", 0.4978, 0.3322, 0.6062], ["C", 0.6638, 0.6672, 0.6063], ["C", 0.8319, 0.0036, 0.6065], ["C", 0.6602, 0.1637, 0.6046], ["C", 0.83, 0.5003, 0.6067], ["C", 0.9968, 0.8319, 0.6068], ["C", 0.9952, 0.3335, 0.6065], ["Si", 0.1666, 0.6671, 0.5636], ["Si", 0.3321, 0.9994, 0.5633], ["Si", 0.1665, 0.1666, 0.5631], ["Si", 0.3326, 0.4997, 0.5633], ["Si", 0.4993, 0.8322, 0.5632], ["Si", 0.4995, 0.3328, 0.5633], ["Si", 0.6663, 0.6668, 0.5635], ["Si", 0.8332, 0.001, 0.5634], ["Si", 0.6654, 0.166, 0.5626], ["Si", 0.8329, 0.5004, 0.5635], ["Si", 0.9995, 0.8327, 0.5637], ["Si", 0.999, 0.3333, 0.5635], ["C", 0.1667, 0.5, 0.5491], ["C", 0.3333, 0.8333, 0.5491], ["C", 0.1667, 1.0, 0.5491], ["C", 0.3333, 0.3333, 0.5491], ["C", 0.5, 0.6667, 0.5491], ["C", 0.5, 0.1667, 0.5491], ["C", 0.6667, 0.5, 0.5491], ["C", 0.8333, 0.8333, 0.5491], ["C", 0.6667, 1.0, 0.5491], ["C", 0.8333, 0.3333, 0.5491], ["C", 0.0, 0.6667, 0.5491], ["C", 0.0, 0.1667, 0.5491], ["Si", 0.1667, 0.5, 0.5062], ["Si", 0.3333, 0.8333, 0.5062], ["Si", 0.1667, 1.0, 0.5062], ["Si", 0.3333, 0.3333, 0.5062], ["Si", 0.5, 0.6667, 0.5062], ["Si", 0.5, 0.1667, 0.5062], ["Si", 0.6667, 0.5, 0.5062], ["Si", 0.8333, 0.8333, 0.5062], ["Si", 0.6667, 1.0, 0.5062], ["Si", 0.8333, 0.3333, 0.5062], ["Si", 0.0, 0.6667, 0.5062], ["Si", 0.0, 0.1667, 0.5062], ["C", 0.1667, 0.6667, 0.4919], ["C", 0.3333, 0.0, 0.4919], ["C", 0.1667, 0.1667, 0.4919], ["C", 0.3333, 0.5, 0.4919], ["C", 0.5, 0.8333, 0.4919], ["C", 0.5, 0.3333, 0.4919], ["C", 0.6667, 0.6667, 0.4919], ["C", 0.8333, 0.0, 0.4919], ["C", 0.6667, 0.1667, 0.4919], ["C", 0.8333, 0.5, 0.4919], ["C", 0.0, 0.8333, 0.4919], ["C", 0.0, 0.3333, 0.4919], ["Si", 0.1667, 0.6667, 0.4492], ["Si", 0.3333, 0.0, 0.4492], ["Si", 0.1667, 0.1667, 0.4492], ["Si", 0.3333, 0.5, 0.4492], ["Si", 0.5, 0.8333, 0.4492], ["Si", 0.5, 0.3333, 0.4492], ["Si", 0.6667, 0.6667, 0.4492], ["Si", 0.8333, 0.0, 0.4492], ["Si", 0.6667, 0.1667, 0.4492], ["Si", 0.8333, 0.5, 0.4492], ["Si", 0.0, 0.8333, 0.4492], ["Si", 0.0, 0.3333, 0.4492], ["C", 1.0, 0.5, 0.4351], ["C", 0.1667, 0.8333, 0.4351], ["C", 0.0, 0.0, 0.4351], ["C", 0.1667, 0.3333, 0.4351], ["C", 0.3333, 0.6667, 0.4351], ["C", 0.3333, 0.1667, 0.4351], ["C", 0.5, 0.5, 0.4351], ["C", 0.6667, 0.8333, 0.4351], ["C", 0.5, 1.0, 0.4351], ["C", 0.6667, 0.3333, 0.4351], ["C", 0.8333, 0.6667, 0.4351], ["C", 0.8333, 0.1667, 0.4351], ["Si", 1.0, 0.5, 0.3922], ["Si", 0.1667, 0.8333, 0.3922], ["Si", 0.0, 0.0, 0.3922], ["Si", 0.1667, 0.3333, 0.3922], ["Si", 0.3333, 0.6667, 0.3922], ["Si", 0.3333, 0.1667, 0.3922], ["Si", 0.5, 0.5, 0.3922], ["Si", 0.6667, 0.8333, 0.3922], ["Si", 0.5, 1.0, 0.3922], ["Si", 0.6667, 0.3333, 0.3922], ["Si", 0.8333, 0.6667, 0.3922], ["Si", 0.8333, 0.1667, 0.3922], ["C", 0.1667, 0.6667, 0.378], ["C", 0.3333, 0.0, 0.378], ["C", 0.1667, 0.1667, 0.378], ["C", 0.3333, 0.5, 0.378], ["C", 0.5, 0.8333, 0.378], ["C", 0.5, 0.3333, 0.378], ["C", 0.6667, 0.6667, 0.378], ["C", 0.8333, 0.0, 0.378], ["C", 0.6667, 0.1667, 0.378], ["C", 0.8333, 0.5, 0.378], ["C", 0.0, 0.8333, 0.378], ["C", 0.0, 0.3333, 0.378], ["H", 0.1667, 0.6667, 0.3538], ["H", 0.3333, 0.0, 0.3538], ["H", 0.1667, 0.1667, 0.3538], ["H", 0.3333, 0.5, 0.3538], ["H", 0.5, 0.8333, 0.3538], ["H", 0.5, 0.3333, 0.3538], ["H", 0.6667, 0.6667, 0.3538], ["H", 0.8333, 0.0, 0.3538], ["H", 0.6667, 0.1667, 0.3538], ["H", 0.8333, 0.5, 0.3538], ["H", 0.0, 0.8333, 0.3538], ["H", 0.0, 0.3333, 0.3538], ["Si", 0.0055, 0.5009, 0.9983], ["Si", 0.1683, 0.8301, 0.9971], ["Si", 0.0049, 0.003, 0.0005], ["Si", 0.1699, 0.3339, 0.9994], ["Si", 0.3405, 0.6676, 0.9998], ["Si", 0.3329, 0.1674, 0.9985], ["Si", 0.5025, 0.5021, 1.0], ["Si", 0.6741, 0.8323, 0.0015], ["Si", 0.5051, 0.0004, 0.002], ["Si", 0.671, 0.3358, 0.9999], ["Si", 0.8351, 0.6651, 0.0009], ["Si", 0.8323, 0.1663, 0.0019], ["C", 0.1712, 0.6673, 0.0129], ["C", 0.3342, 0.9989, 0.012], ["C", 0.1699, 0.1687, 0.0142], ["C", 0.3348, 0.4998, 0.0143], ["C", 0.5051, 0.8335, 0.0146], ["C", 0.5017, 0.3328, 0.0135], ["C", 0.6694, 0.6655, 0.0153], ["C", 0.8372, 0.0021, 0.0148], ["C", 0.6682, 0.1689, 0.0154], ["C", 0.8387, 0.5, 0.014], ["C", 0.0043, 0.8339, 0.0135], ["C", 0.0017, 0.333, 0.0132], ["Si", 0.1671, 0.6668, 0.0562], ["Si", 0.3327, 0.9995, 0.0562], ["Si", 0.1675, 0.1674, 0.0568], ["Si", 0.3333, 0.4997, 0.0568], ["Si", 0.5006, 0.8327, 0.0572], ["Si", 0.5, 0.333, 0.0565], ["Si", 0.6668, 0.6661, 0.0573], ["Si", 0.8341, 0.0003, 0.0573], ["Si", 0.6668, 0.1675, 0.0576], ["Si", 0.8345, 0.4999, 0.0567], ["Si", 0.0012, 0.8333, 0.0565], ["Si", 0.0004, 0.3334, 0.0566], ["C", 0.1667, 0.5, 0.0711], ["C", 0.3333, 0.8333, 0.0711], ["C", 0.1667, 1.0, 0.0711], ["C", 0.3333, 0.3333, 0.0711], ["C", 0.5, 0.6667, 0.0711], ["C", 0.5, 0.1667, 0.0711], ["C", 0.6667, 0.5, 0.0711], ["C", 0.8333, 0.8333, 0.0711], ["C", 0.6667, 1.0, 0.0711], ["C", 0.8333, 0.3333, 0.0711], ["C", 0.0, 0.6667, 0.0711], ["C", 0.0, 0.1667, 0.0711], ["Si", 0.1667, 0.5, 0.114], ["Si", 0.3333, 0.8333, 0.114], ["Si", 0.1667, 1.0, 0.114], ["Si", 0.3333, 0.3333, 0.114], ["Si", 0.5, 0.6667, 0.114], ["Si", 0.5, 0.1667, 0.114], ["Si", 0.6667, 0.5, 0.114], ["Si", 0.8333, 0.8333, 0.114], ["Si", 0.6667, 1.0, 0.114], ["Si", 0.8333, 0.3333, 0.114], ["Si", 0.0, 0.6667, 0.114], ["Si", 0.0, 0.1667, 0.114], ["C", 0.1667, 0.6667, 0.1282], ["C", 0.3333, 0.0, 0.1282], ["C", 0.1667, 0.1667, 0.1282], ["C", 0.3333, 0.5, 0.1282], ["C", 0.5, 0.8333, 0.1282], ["C", 0.5, 0.3333, 0.1282], ["C", 0.6667, 0.6667, 0.1282], ["C", 0.8333, 0.0, 0.1282], ["C", 0.6667, 0.1667, 0.1282], ["C", 0.8333, 0.5, 0.1282], ["C", 0.0, 0.8333, 0.1282], ["C", 0.0, 0.3333, 0.1282], ["Si", 0.1667, 0.6667, 0.1709], ["Si", 0.3333, 0.0, 0.1709], ["Si", 0.1667, 0.1667, 0.1709], ["Si", 0.3333, 0.5, 0.1709], ["Si", 0.5, 0.8333, 0.1709], ["Si", 0.5, 0.3333, 0.1709], ["Si", 0.6667, 0.6667, 0.1709], ["Si", 0.8333, 0.0, 0.1709], ["Si", 0.6667, 0.1667, 0.1709], ["Si", 0.8333, 0.5, 0.1709], ["Si", 0.0, 0.8333, 0.1709], ["Si", 0.0, 0.3333, 0.1709], ["C", 1.0, 0.5, 0.1851], ["C", 0.1667, 0.8333, 0.1851], ["C", 0.0, 0.0, 0.1851], ["C", 0.1667, 0.3333, 0.1851], ["C", 0.3333, 0.6667, 0.1851], ["C", 0.3333, 0.1667, 0.1851], ["C", 0.5, 0.5, 0.1851], ["C", 0.6667, 0.8333, 0.1851], ["C", 0.5, 1.0, 0.1851], ["C", 0.6667, 0.3333, 0.1851], ["C", 0.8333, 0.6667, 0.1851], ["C", 0.8333, 0.1667, 0.1851], ["Si", 1.0, 0.5, 0.2279], ["Si", 0.1667, 0.8333, 0.2279], ["Si", 0.0, 0.0, 0.2279], ["Si", 0.1667, 0.3333, 0.2279], ["Si", 0.3333, 0.6667, 0.2279], ["Si", 0.3333, 0.1667, 0.2279], ["Si", 0.5, 0.5, 0.2279], ["Si", 0.6667, 0.8333, 0.2279], ["Si", 0.5, 1.0, 0.2279], ["Si", 0.6667, 0.3333, 0.2279], ["Si", 0.8333, 0.6667, 0.2279], ["Si", 0.8333, 0.1667, 0.2279], ["C", 0.1667, 0.6667, 0.2422], ["C", 0.3333, 0.0, 0.2422], ["C", 0.1667, 0.1667, 0.2422], ["C", 0.3333, 0.5, 0.2422], ["C", 0.5, 0.8333, 0.2422], ["C", 0.5, 0.3333, 0.2422], ["C", 0.6667, 0.6667, 0.2422], ["C", 0.8333, 0.0, 0.2422], ["C", 0.6667, 0.1667, 0.2422], ["C", 0.8333, 0.5, 0.2422], ["C", 0.0, 0.8333, 0.2422], ["C", 0.0, 0.3333, 0.2422], ["H", 0.1667, 0.6667, 0.2664], ["H", 0.3333, 0.0, 0.2664], ["H", 0.1667, 0.1667, 0.2664], ["H", 0.3333, 0.5, 0.2664], ["H", 0.5, 0.8333, 0.2664], ["H", 0.5, 0.3333, 0.2664], ["H", 0.6667, 0.6667, 0.2664], ["H", 0.8333, 0.0, 0.2664], ["H", 0.6667, 0.1667, 0.2664], ["H", 0.8333, 0.5, 0.2664], ["H", 0.0, 0.8333, 0.2664], ["H", 0.0, 0.3333, 0.2664], ["O", 0.7955, 0.178, 0.657], ["O", 0.0602, 0.1266, 0.8374], ["O", 0.4679, 0.3999, 0.7268], ["O", 0.0031, 0.5125, 0.6576], ["O", 0.6765, 0.3419, 0.9627], ["O", 0.1757, 0.3976, 0.8228], ["Sc", 0.7896, 0.3356, 0.7316], ["Sc", 0.1987, 0.5133, 0.9339], ["O", 0.4045, 0.8851, 0.7115], ["O", 0.0029, 0.7316, 0.9176], ["O", 0.5235, 0.0955, 0.841], ["O", 0.8353, 0.6623, 0.9642], ["Sc", 0.541, 0.541, 0.8888], ["O", 0.8945, 0.7732, 0.8572], ["O", 0.12, 0.8142, 0.7574], ["O", 0.1174, 0.6191, 0.7823], ["O", 0.3983, 0.6148, 0.9048], ["Sc", 0.8803, 0.8357, 0.9376], ["O", 0.1579, 0.6214, 0.8479], ["Sc", 0.7709, 0.6695, 0.7479], ["Sc", 0.3365, 0.7156, 0.874], ["O", 0.8634, 0.5649, 0.8341], ["O", 0.4955, 0.4938, 0.6567], ["B", 0.6649, 0.0576, 0.9515], ["Sc", 0.2055, 0.2505, 0.8039], ["Sc", 0.0588, 0.9628, 0.7422], ["O", 0.6501, 0.5916, 0.8468], ["Sc", 0.6034, 0.7257, 0.8114], ["O", 0.6719, 0.8482, 0.6573], ["O", 0.6627, 0.4879, 0.9113], ["B", 0.3354, 0.3832, 0.7352], ["O", 0.0093, 0.0095, 0.9637], ["O", 0.8585, 0.2686, 0.828], ["O", 0.2237, 0.354, 0.7152], ["O", 0.3023, 0.907, 0.8601], ["O", 0.3202, 0.1555, 0.6573], ["O", 0.8955, 0.5967, 0.7704], ["O", 0.3313, 0.659, 0.6582], ["O", 0.8698, 0.8464, 0.771], ["Sc", 0.1584, 0.1661, 0.684], ["Sc", 0.8431, 0.9226, 0.8763], ["B", 0.4525, 0.9794, 0.8601], ["O", 0.5038, 0.5045, 0.9634], ["O", 0.9626, 0.3342, 0.7096], ["Sc", 0.2523, 0.594, 0.8107], ["O", 0.6129, 0.5844, 0.7812], ["B", 0.0399, 0.6804, 0.7709], ["O", 0.8606, 0.3713, 0.9061], ["O", 0.367, 0.3289, 0.9074], ["O", 0.2108, 0.7061, 0.9156], ["O", 0.9972, 0.0112, 0.9073], ["Sc", 0.0171, 0.2406, 0.7417], ["Sc", 0.504, 0.3475, 0.9405], ["O", 0.8239, 0.67, 0.6589], ["Sc", 0.0245, 0.2844, 0.8548], ["Sc", 0.8743, 0.2083, 0.9152], ["O", 0.0156, 0.5025, 0.9608], ["Sc", 0.7058, 0.0666, 0.8367], ["O", 0.3761, 0.2204, 0.8039], ["O", 0.9475, 0.7985, 0.7126], ["O", 0.9719, 0.0622, 0.7139], ["O", 0.0006, 0.0043, 0.6568], ["O", 0.1703, 0.8222, 0.9596], ["Sc", 0.132, 0.4701, 0.6863], ["O", 0.1548, 0.3259, 0.6567], ["B", 0.4768, 0.8706, 0.7851], ["O", 0.3257, 0.1758, 0.9613], ["Sc", 0.5124, 0.3742, 0.7738], ["O", 0.6667, 0.3143, 0.6566], ["Sc", 0.8399, 0.8692, 0.6873], ["O", 0.0934, 0.3217, 0.9043], ["O", 0.7894, 0.5109, 0.7124], ["O", 0.5242, 0.9163, 0.8722], ["Sc", 0.3371, 0.026, 0.8147], ["O", 0.6634, 0.7022, 0.7099], ["B", 0.795, 0.6334, 0.8457], ["O", 0.0664, 0.112, 0.7745], ["O", 0.43, 0.6687, 0.8373], ["O", 0.7724, 0.9036, 0.8319], ["O", 0.8386, 0.1121, 0.8739], ["O", 0.6921, 0.8332, 0.9646], ["Sc", 0.4932, 0.8234, 0.6798], ["O", 0.6705, 0.331, 0.7712], ["Sc", 0.0724, 0.7514, 0.8511], ["Sc", 0.2745, 0.7651, 0.745], ["O", 0.3069, 0.3835, 0.7655], ["O", 0.2327, 0.0657, 0.7133], ["O", 0.6639, 0.1892, 0.7006], ["O", 0.1393, 0.6333, 0.7121], ["O", 0.1641, 0.8355, 0.6596], ["Sc", 0.5437, 0.7859, 0.9326], ["O", 0.4125, 0.7264, 0.7751], ["O", 0.4851, 0.9832, 0.6558], ["O", 0.6686, 0.0139, 0.9234], ["O", 0.6054, 0.9286, 0.7989], ["O", 0.3941, 0.935, 0.7814], ["Sc", 0.6202, 0.5137, 0.6901], ["O", 0.1201, 0.8948, 0.8175], ["O", 0.1691, 0.3376, 0.9618], ["O", 0.8019, 0.1538, 0.9639], ["O", 0.9061, 0.3069, 0.7661], ["B", 0.1291, 0.7543, 0.9312], ["Sc", 0.9837, 0.6569, 0.6888], ["Sc", 0.8496, 0.4076, 0.798], ["O", 0.6981, 0.7693, 0.9059], ["Sc", 0.3335, 0.0003, 0.6848], ["O", 0.5324, 0.0022, 0.9649], ["Sc", 0.1716, 0.1925, 0.9282], ["Sc", 0.9609, 0.9478, 0.8099], ["O", 0.3573, 0.669, 0.9628], ["Sc", 0.8411, 0.5049, 0.9324], ["B", 0.7089, 0.2235, 0.6717]]}, "definitions": "The barrier for holes is the channel's valence edge less the insulator's, and that for electrons is the insulator's conduction edge less the channel's. By our own rule, the glass's valence edge passes over one filled level for every 20 anions, which in oxides usually puts it 0.2 to 0.7 eV under the highest, and with nitrogen can put it further. Its conduction edge passes over up to as many empty levels that are spread over fewer than ten atoms.", "run_times": ["r²SCAN and HSE06 on the channel's crystal (8 atoms): 8 s on 16 vCPUs (Intel Xeon).", "melt, quench and vibrations of the glass with PET-MAD, 6 runs (110 atoms): 2,205 to 3,128 s each on 4 vCPUs (AMD EPYC).", "r²SCAN relaxation of the glass in the DFT code, 6 runs (110 atoms): 104 to 653 s each on 16 vCPUs (AMD EPYC, Intel Xeon).", "levels of the glass in the DFT code, once with HSE06 and twice with dielectric-dependent PBE0, 6 runs (110 atoms): 317 to 787 s each on 16 vCPUs (AMD EPYC, Intel Xeon).", "melt and quench of the insulator on the channel with PET-MAD, 10 runs (280 atoms): 692 to 1,556 s each on 16 vCPUs (AMD EPYC, Intel Xeon).", "r²SCAN relaxation of the stack in the DFT code, 10 runs (376 atoms): 175 to 470 s each on 16 vCPUs (Intel Xeon)."]}